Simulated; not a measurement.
{"formula": "CuCrTe4", "space_group": "C2/m", "property": "altermagnetism and spin splitting", "method": {"name": "r²SCAN+rVV10", "program": "dft", "known_error": "Its classing of a given order agreed with a second analysis for all 137 antiferromagnets in our tests, so it is as sure as the calculated order and structure."}, "notes": ["The values leave out spin–orbit coupling.", "The remaining notes are on the crystal's structure and ground state.", "r²SCAN+rVV10 can give a metal moments that are too large, or that the real one lacks, and can choose the wrong order."], "caution": "The crystal's structure or ground state is in some doubt; see the notes after the results.", "values": {"is_altermagnet": false, "largest_spin_moment_within_a_sphere_μB": 3.06}, "structure": {"cell": {"a": 12.622, "b": 3.995, "c": 7.118, "beta": 121.53}, "sites": [["Cu", "2a", 0, 0, 0], ["Cr", "2d", 0, 0.5, 0.5], ["Te", "4i", 0.1152, 0, 0.4137], ["Te", "4i", 0.3526, 0, 0.0557]], "relaxed_in": "r²SCAN+rVV10", "starting_structure": "a calculated one from the Alexandria database"}, "ground_state": {"method": "r²SCAN+rVV10", "program": "dft", "energy_above_hull_meV_per_atom": 54, "magnetic_order": "antiferromagnetic"}, "notes_on_the_results": {"notes": ["In the calculated order, spins are parallel out to 6.62 Å, and opposed in all of the Cr–Cr pairs at 6.89 Å and in all at 7.12 Å. The real crystal's pattern can be another.", "It isn't an altermagnet, since a translation takes one spin's atoms to the other's, which makes the two spins' bands the same at every k-point. None of the orders that were searched is one.", "The remaining notes are on the crystal's structure and ground state.", "Another structure of this formula, one built by analogy with a form of AuCrTe₄, in space group P2/m, lies 29 meV per atom below the crystal."]}}